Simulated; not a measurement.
{"formula": "Sr3Si2As4", "space_group": "C2/c", "property": "band gap under pressure", "method": {"name": "r²SCAN+rVV10, from cells of slightly less and more volume with the shape and atoms relaxed, at 0 K", "program": "dft", "known_error": "In our tests of r²SCAN on nine mostly stiff crystals without moments, the gap's dE/d ln V was on average 1.0 eV from the measured one and its dE/dP 7 meV per GPa, though a soft crystal's error per GPa can be many times that."}, "notes": ["The remaining notes are on the crystal's structure and ground state.", "The gap in r²SCAN+rVV10 is typically 20 to 30% too narrow, by our tests."], "values": {"gap_slope_with_pressure_meV_per_GPa": -53.1, "gap_slope_with_log_volume_eV": 2.57, "least_direct_gap_slope_with_log_volume_eV": 2.57, "hydrostatic_bulk_modulus_GPa": 48.3}, "structure": {"cell": {"a": 9.197, "b": 16.824, "c": 7.373, "beta": 122.49}, "sites": [["Sr", "4e", 0, 0.0582, 0.25], ["Sr", "4e", 0, 0.5655, 0.25], ["Sr", "4e", 0, 0.8136, 0.25], ["Si", "8f", 0.1514, 0.3209, 0.3441], ["As", "8f", 0.245, 0.4334, 0.2523], ["As", "8f", 0.2467, 0.1968, 0.2816]], "relaxed_in": "r²SCAN+rVV10", "starting_structure": "a measured one from the Crystallography Open Database"}, "ground_state": {"method": "r²SCAN+rVV10", "program": "dft", "energy_above_hull_meV_per_atom": 0, "band_gap_eV": 1.17, "magnetic_order": "none"}, "notes_on_the_results": {"notes": ["With 2% less and more volume (steps of 0.02 in ln V), and the shape and atoms relaxed, the pressure changes by +1.01 and −0.92 GPa, which is a bulk modulus of 48.3 GPa. Each 1% of volume changes a by 0.31%, b by 0.32% and c by 0.38%, and the angles too.", "The r²SCAN+rVV10 gap changes by −52 meV when squeezed and by +50 meV when stretched, so dE/d ln V is 2.57 eV and dE/dP is −53.1 meV per GPa.", "The gap stays direct, so the least direct gap has nearly the same slope."]}, "run_times": {"this_property": ["r²SCAN+rVV10 relaxation in a fixed cell, 7 runs (18 atoms, 90 k-points): from 16 s (1 step) to 31 s (4 steps) on 16 vCPUs (AMD EPYC), summing to 2.8 min.", "r²SCAN+rVV10 single point with band energies, 3 runs (18 atoms, bands at 42 k-points): from 10 s to 14 s (both of those: 3×3×3 k-mesh) on 16 vCPUs (AMD EPYC), summing to 35 s.", "Together these used 54 vCPU-minutes."]}}